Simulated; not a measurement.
{"formula": "Sc2Mn3Si", "space_group": "P6_3/mmc", "property": "optical response and colour of a metal", "method": {"name": "r²SCAN", "program": "dft", "known_error": "In our tests on 21 metals, its reflectance near 633 nm missed the measured one by 4 percentage points in the median, but by 19 to 28 in copper, TiN and AuAl₂, and in an earlier test by 38 in VN."}, "notes": ["The spectrum is that of independent particles, without local fields or spin–orbit coupling. The free electrons' damping isn't calculated, but taken as 0.1 eV. The transitions between bands are smeared by 0.1 eV, and their lifetimes, which would smooth peaks and dips, are left out.", "A reflectance is a flat surface's at normal incidence, and the colour is that of its mirror reflection in daylight. They and ε are means over polarisations. The film is free-standing and has that mean ε, and the sunlight is AM1.5G. The sphere is far smaller than the wavelength, and a value for a range is a mean over photon energy.", "These are the figures of the magnetic order that is given, and can change much with that order. The plasma energy and colour can be far off if the moments are false. Its magnetic order, with its orbitals, has less symmetry than the structure, and so adds to any difference between polarisations. Domains, or warmth, would average that part out.", "The lowest plasmon is taken as the first energy at which ε₁ rises through zero with an ε₂ under 2, or under 5 if that zero is sharp. The strongest peak of energy loss can lie far higher. Over 8 eV ε₁ often grazes zero, so the plasmon can be many eV wide, and another zero could have counted. Its energy hasn't been tested against measurement.", "The remaining notes are on the crystal's structure and ground state.", "r²SCAN can give a metal moments that are too large, or that the real one lacks, and can choose the wrong order.", "r²SCAN's large moments on Mn made several metals' volumes over 5% too large in our tests."], "caution": "The crystal's structure or ground state is in some doubt; see the notes after the results.", "values": {"unscreened_plasma_energy_of_free_electrons_eV": 2.22, "polarisation_of_plasmon_and_onset": "along c", "lowest_plasmon_eV": 16.04, "interband_onset_eV": null, "reflectance_percent": {"450 nm": 49, "550 nm": 50, "633 nm": 53, "650 nm": 54}, "permittivity_at_633_nm": {"ε1": -0.38, "ε2": 19}, "interband_ε2": {"0.5 eV": 48, "0.75 eV": 36, "1 eV": 33, "1.25 eV": 29, "1.5 eV": 26, "2 eV": 19, "3 eV": 12, "5 eV": 8.0}, "plasmonic_quality_−ε1/ε2_at_633_nm": 0.02, "colour_CIELAB": {"L*": 76, "a*": 2, "b*": 2, "C*": 3}, "sunlight_absorbed_by_an_opaque_piece_percent": 45, "daylight_through_a_10_nm_film_percent": 27, "width_of_hyperbolic_range_eV": null, "absorption_of_a_small_sphere_in_water_um2_per_um3": {"400 to 700 nm": 17, "700 to 1350 nm": 5.1}, "mean_interband_ε2_from_800_to_2500_nm": 33}, "structure": {"cell": {"a": 5.182, "c": 8.314}, "sites": [["Sc", "4f", "1/3", "2/3", 0.0631], ["Mn", "6h", 0.8311, 0.6622, 0.25], ["Si", "2a", 0, 0, 0]], "relaxed_in": "r²SCAN", "starting_structure": "a calculated one from the Materials Project"}, "ground_state": {"method": "r²SCAN", "program": "dft", "energy_above_hull_meV_per_atom": 39, "magnetic_order": "ferrimagnetic"}, "notes_on_the_results": {"notes": ["The free electrons' plasma energy is 2.22 eV (1.7 across c and 3.0 along c). The plasmon is given for light polarised along c, where the crystal conducts best. That polarisation's ε₁ first rises through zero at 1.88 eV, but with an ε₂ of 17 that is too damped to count as a plasmon. The lowest zero that is sharp, or has little loss, is the plasmon at 16.04 eV.", "For light polarised along c, the ε₂ of the transitions between bands is already over 1 at 0.3 eV, the lowest energy that is looked at, so no onset is given. A clear window, in which it stays under 1 just above the plasmon, is looked for only where the plasmon lies under 5 eV.", "At 633 nm, by axis, ε is −0.65 + 21i across c and 0.15 + 17i along c. Depending on the polarisation, it reflects 55% across c and 51% along c, a contrast of 4 points.", "The absorption of a small sphere of it in water has no strong, clear peak between 0.5 and 5 eV, but rises to 62 μm² per μm³ by 5 eV. The sphere's plasmon needs ε₁ near −3.5 and a small ε₂.", "From 0.40 eV to 1.88 eV, ε₁ is negative for one polarisation and positive for another, and that is the widest of several such stretches. But to count as hyperbolic it has to be larger in size than ε₂ in both, and no such range is 0.05 eV wide. Within that stretch it comes nearest at 1.24 eV, where ε is 10 + 29i across c and −9.6 + 29i along c.", "The order of its spins splits polarisations that the structure makes alike, so its contrast between polarisations and any hyperbolic range may owe something to that order, and aren't given as values.", "The remaining notes are on the crystal's structure and ground state.", "A non-collinear magnetic order, of which none was calculated, is likely to be lower.", "In its magnetic order, a distortion strains the crystal by up to 1.9% and shifts atoms by up to 0.03 Å, which is averaged out in the structure that is given."]}, "run_times": {"this_property": ["r²SCAN single point with independent-particle optics (12 atoms, 500 k-points, 109 empty bands, k·p interpolation between the k-points, spin-polarised): 27 min on 16 vCPUs (AMD EPYC)."]}}